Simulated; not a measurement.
{"what": "Modifying a surface, as before an etch: H replaced by Br, on 4H-SiC(000-1), with one H on each top C atom", "coverage": "1 exchange in the cell, which is 1.0 per nm², or 1/12 for each (1×1) cell of the unreconstructed face", "series": "The coverage changes, through 1, 3, 6, 9 and 12 in the cell.", "method": "Plane-wave PAW DFT in our DFT code, with a smooth cutoff centred on 570 eV, a Γ-centred 3×3 mesh, a dipole correction, and Gaussian smearing of 0.02 eV, extrapolated to zero. Slabs and gases were relaxed in r²SCAN+rVV10. RPBE, rev-vdW-DF2 and HSE06 are single points on the r²SCAN+rVV10 structures and lattice, and of those only rev-vdW-DF2 has dispersion. The cell keeps the untreated lattice, so a modified layer can be strained. Energies have no zero-point, thermal or spin–orbit terms, and none is a barrier. Each slab's energy had a search for lower electronic states, spin-polarised ones included (a lighter one in HSE06). Each gas is the lowest of a few shapes, in each functional's own lowest spin, which needn't be the measured ground state.", "starting_surface": "C₄₈H₂₄Si₄₈, over 98.3 Å². The slab was cut from the bulk crystal, with 4 bilayers and an H-capped back. The lowest bilayer and its H are held. It ends on a hexagonally stacked bilayer, which is one of this polytype's two sorts of terrace.", "search": "Basin hopping with short anneals, on the learned potentials PET-MAD-XS and PET-MAD-S (1.6), which have no spin, tried 5,827 structures, with the added atoms on the surface, in its bonds and beneath it. The lowest structures with other added elements were also tried here, first on a learned potential. The surface's own atoms could move, but none was added or lost beyond the exchange, which fixes only the net composition. A structure didn't count if a molecule had come off (but for a hydride that hydrogen bonds hold), if two like added atoms had bonded, if one lay among the held atoms, or if it stood over 6 Å above the starting top. DFT calculated 1 of them and relaxed 1, with PET-MAD-S choosing the optimiser's steps. The lowest in this cell needn't be the real surface's form, nor one that it can reach.", "known_errors": "This kind's check against measurements passed for structures, and missed for energies and levels. In r²SCAN+rVV10, 25 bond lengths of adatoms on metals, Si and Ge were off by a mean 1.3% (0.03 Å), and the commonest site was right in all 30 layers, though for I on Ni(100) the lowest structure was a rebuilt one, and not the measured overlayer. It overbound H, O, Cl and I on metals by a mean 12% of the bond to the free atom (0.41 eV in 14 cases, against a mark of 8%), and by 28% in the four with a halogen. On those 14, rev-vdW-DF2 erred by 12% and RPBE by 5%. They take the lowest calculated coverage, which can be below the measured one. In r²SCAN+rVV10, eight changes of a work function, ionisation energy or electron affinity were off by a mean 38% (0.51 eV, against a mark of 25%), and 11 of 12 measured signs were right. The largest error was 87% (2.6 eV), for O on diamond, where the search found a rebuilt layer that the real surface needn't have. No binding energy was checked on a semiconductor. Against nine measured enthalpies of reactions among main-group gases, the bare electronic energies were off by a mean 2% (0.16 eV) in r²SCAN+rVV10, 8% in RPBE, 5% in rev-vdW-DF2 and 2% in HSE06. Against four of tungsten's fluorides, which also lack spin–orbit coupling, r²SCAN+rVV10 overbound by a mean 7% (0.9 eV). Removal energies haven't been checked against measurements, and aren't etch rates. They can jump by several eV between coverages, with how well the hole heals. Of about 1,600 whose remaining atoms another calculation also reached, a fifth were over 10% lower with the rest in its lowest known form. RPBE's removal energies can be far below the others'. In one test each on Si, TiN and HfO₂, relaxing the slabs in RPBE at its own volume raised them by 1, 5 and 19% (up to 0.65 eV), which closed under a fifth of that difference. A second search, twice as hard and from another seed, ended over 0.05 eV a cell above or below the first in 3 of 78 plain overlayers, and in 33 of 76 rebuilt layers. Those 33 differed by a median 3% of the mean reaction energy (0.04 eV), and four by over 10%. On the same structures and one k-point, VASP differed from our DFT code by a mean 0.7% in both 173 reaction energies (0.01 eV) and 100 removal energies (0.03 eV).", "lowest_structure_in_r²SCAN+rVV10": "The added atoms lie on the surface, and break none of its back bonds.", "reaction_energies_eV (negative is downhill)": [{"reaction": "H(surface) + HBr(g) → Br(surface) + H₂(g)", "mean_from_the_starting_surface": {"r²SCAN+rVV10": 0.47, "RPBE": 0.81, "rev-vdW-DF2": 0.39, "HSE06": 0.77}, "methods_on_its_sign": "they agree"}, {"reaction": "H(surface) + 1/2 Br₂(g) → Br(surface) + 1/2 H₂(g)", "mean_from_the_starting_surface": {"r²SCAN+rVV10": -0.05, "RPBE": 0.34, "rev-vdW-DF2": -0.05, "HSE06": 0.23}, "methods_on_its_sign": "they disagree, though the two with dispersion agree"}], "taking_off_an_atom": {"about": "The energy to take one atom of the surface into the gas, alone or with ligands from within 5 Å. PET-MAD-S ranked up to 12 unlike atoms that have enough within that reach, mostly with only their own and the nearest others, and DFT relaxed what the easiest of those left behind. That had no further search, so each value is an upper bound on its reaction's energy in this cell. A lone atom was taken from a modified site. Bonds and moves are net changes, since a like atom can drop into the hole. Only these products were tried.", "from_the_starting_surface": [{"leaves_as": "Si(g)", "its_unpaired_electrons_in_r²SCAN+rVV10": 2, "energy_eV": {"r²SCAN+rVV10": 12.43, "RPBE": 11.65, "rev-vdW-DF2": 12.36, "HSE06": 12.65}, "methods_on_the_sign": "they agree", "bonds_cut": {"C–Si": 4}, "atoms_tried": 1, "largest_move_of_the_rest_Å": 0.59, "with_the_rest_in_its_lowest_known_form": {"about": "Another calculation reached a lower structure of the remaining atoms, by taking SiH₄ off the surface with added H (4 in the cell). Getting there from this one may take several hops, which weren't calculated.", "energy_eV": {"r²SCAN+rVV10": 11.87, "RPBE": 10.19, "rev-vdW-DF2": 10.94, "HSE06": 11.71}}}]}, "the_modified_layer": {"about": "All in r²SCAN+rVV10, as means over each group. For the surface's own atoms, two numbers are the values before and after the modification. Bonds are judged by distance. A back bond joins two of the starting surface's atoms, other than H and terminal groups, and counts as broken once it's 25% longer or another atom has gone into it. ICOHP (more negative for a stronger covalent bond, and not a bond energy) and the bond order ICOBI come from our DFT code's own, still provisional projection, and compare only between bonds of the same elements. Bader's charges are left out where their basins are in doubt. Löwdin's depend on the projection, and show only trends.", "added_atoms": [{"atoms": "1 Br, bonded to 1 C", "height_over_those_Å": 2.0, "Bader_charge_e": -0.22, "Löwdin_charge_e": -0.07, "Br–C": {"length_Å": 2.003, "ICOHP_eV": -5.68, "ICOBI": 0.9}}], "lowest_and_highest_added_atom_over_the_starting_top_Å": [0.87, 0.87], "mean_distance_to_the_nearest_like_added_atom_Å": {"Br": 10.65}, "the_surface's_atoms": [{"atoms": "1 C, bonded to 1 Br of the added atoms", "rise_Å": -0.03, "Bader_charge_e": [-2.19, -2.05], "change_of_Löwdin_charge_e": 0.2, "back_bonds_an_atom": {"before": 3.0, "kept": 3.0}, "kept_back_bonds": {"to": "Si", "length_Å": [1.873, 1.885], "ICOHP_eV": [-7.27, -7.22], "ICOBI": [0.843, 0.82]}}], "broken_back_bonds_in_the_cell": 0}, "levels_eV": {"about": "The edges are the highest filled and lowest empty levels on the mesh, from the vacuum over the top face. The whole slab's are often states of its untreated back, so the upper half's take only levels with a third or more of their weight above about the starting slab's middle, and can jump by 1 eV or more as a level crosses that share. They are a thin slab's, which may be surface states, and aren't the bulk's ionisation energy or electron affinity.", "edges": {"r²SCAN+rVV10": {"before": {"whole_slab": [-4.09, -1.16], "upper_half": [-4.09, -1.16]}, "after": {"whole_slab": [-4.57, -1.78], "upper_half": [-4.57, -1.78]}}, "HSE06": {"before": {"whole_slab": [-4.46, -0.96], "upper_half": [-4.46, -0.96]}, "after": {"whole_slab": [-4.93, -1.55], "upper_half": [-4.93, -1.55]}}}, "rise_of_the_vacuum_level_over_the_held_atoms'_potential": {"r²SCAN+rVV10": 0.47, "RPBE": 0.45, "rev-vdW-DF2": 0.43, "HSE06": 0.47}}, "other_structures": {"others_that_r²SCAN+rVV10_relaxed_to_within_0.01_to_0.2_eV_a_cell": 0}, "structure": {"about": "Relaxed in r²SCAN+rVV10, in Cartesian Å, and without its 72 deepest atoms.", "cell": [[10.652, 0.0, 0.0], [-5.326, 9.225, 0.0], [0.0, 0.0, 30.0]], "added": ["Br 10.65 0.00 13.61"], "others": ["H 0.00 6.15 12.74", "H 5.33 3.07 12.74", "H 7.99 1.54 12.74", "H 0.00 3.07 12.74", "H 2.67 7.69 12.74", "H 5.32 6.15 12.74", "H -2.66 7.69 12.74", "H 0.00 9.22 12.74", "H 2.66 4.61 12.74", "H 7.99 4.61 12.74", "H 2.66 1.53 12.74", "C 2.66 7.69 11.64", "C 5.33 6.15 11.64", "C -2.66 7.69 11.64", "C 0.00 3.08 11.64", "C 7.99 1.54 11.64", "C 2.66 1.54 11.64", "C 0.00 6.15 11.64", "C 5.33 3.07 11.64", "C 7.99 4.61 11.64", "C 2.66 4.61 11.64", "C 0.00 9.22 11.64", "C 5.33 9.22 11.61", "Si 7.10 6.15 11.04", "Si 1.78 9.22 11.04", "Si 1.77 3.07 11.04", "Si -0.89 4.61 11.04", "Si 1.77 6.15 11.04", "Si 4.44 1.54 11.04", "Si 4.44 4.61 11.04", "Si 7.10 3.08 11.04", "Si -0.89 7.69 11.04", "Si 4.43 7.67 11.04", "Si 9.75 1.56 11.04", "Si -3.53 9.22 11.04", "C 7.10 0.00 9.15", "C 7.10 6.15 9.15", "C 1.78 3.07 9.15", "C -0.89 4.61 9.15", "C 1.77 6.15 9.15", "C 4.44 1.54 9.15", "C 7.10 3.08 9.15", "C -0.89 7.69 9.15", "C 4.44 4.61 9.15", "C 4.44 7.69 9.15", "C 9.76 1.54 9.15", "C 1.77 0.00 9.15"]}, "run_times": ["r²SCAN+rVV10 relaxation of the starting surface in our DFT code, with other functionals' single points (120 atoms): 1,054 s on 16 vCPUs (Intel Xeon).", "r²SCAN+rVV10 relaxations of a gas in our DFT code, with other functionals' single points, 4 runs (1 to 2 atoms): 29 to 470 s each on 8 vCPUs (AMD EPYC).", "relaxations with the treatment undone, on the learned potential PET-MAD-S (1.6): 115 s on 16 vCPUs (Intel Xeon).", "r²SCAN+rVV10 relaxations of the surfaces that products leave behind, in our DFT code, with other functionals' single points (119 atoms): 2,658 s on 16 vCPUs (Intel Xeon).", "HSE06 single points in our DFT code, from r²SCAN+rVV10's states, 2 runs (120 atoms): 38 to 54 s each on one H100.", "basin hopping on the learned potentials PET-MAD-XS and PET-MAD-S (1.6), 2 runs (120 atoms): 1,016 to 1,042 s each on 16 vCPUs (AMD EPYC, Intel Xeon).", "r²SCAN+rVV10 relaxations of a coverage's candidates in our DFT code, with other functionals' single points (120 atoms): 663 s on 16 vCPUs (Intel Xeon 6975P-C).", "relaxations with a learned potential, and not DFT (120 atoms): 1 s on one shared H100.", "a look for atoms to remove, on the learned potential PET-MAD-S (1.6): 1 s on 16 vCPUs (AMD EPYC 9755)."]}